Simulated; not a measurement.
{"material": "amorphous Ge₄₆Se₄₉Te₅", "nominal_atomic_percent": {"Ge": 46.0, "Se": 49.0, "Te": 5.0}, "how_its_cells_were_made": "A learned potential (a NEP) cooled 6 melts of about 100 atoms (starting temperature 1200 K) at 0.7 K/ps, under 0.3 GPa, and another, PET-MAD, annealed them. VASP, in r²SCAN+rVV10 without spin, then relaxed each glass's atoms and volume at 0 K. The melts were cooled under a load, which was chosen to bring six trial glasses near their measured densities. So fast a quench leaves more disorder than a real glass has, and the composition may really crystallise or unmix.", "cell": "Number 5 of 6. One cell's values scatter about the glass's.", "atoms_in_the_cell": {"Ge": 46, "Se": 49, "Te": 5}, "structure": {"method": "A learned potential's quench, last relaxed in r²SCAN+rVV10 by our DFT code.", "cubic_cell_side_angstrom": 13.943, "positions_angstrom": {"Ge": [[5.14, 9.52, 11.79], [2.58, 7.57, 12.04], [12.2, 4.54, 6.53], [9.51, 12.08, 3.2], [6.68, 4.03, 2.48], [13.48, 3.57, 9.21], [10.7, 0.43, 8.36], [1.63, 5.06, 9.52], [7.02, 2.07, 13.21], [8.28, 11.47, 13.58], [1.03, 12.6, 10.5], [2.04, 9.0, 4.71], [4.56, 13.87, 8.16], [4.79, 12.5, 0.19], [8.77, 1.22, 0.86], [9.67, 5.14, 13.72], [0.65, 1.48, 3.12], [5.17, 12.99, 11.66], [12.22, 1.59, 10.07], [1.56, 5.07, 4.97], [12.12, 11.09, 8.84], [7.28, 11.17, 5.62], [2.82, 9.39, 0.72], [7.27, 8.06, 11.82], [7.98, 8.62, 2.56], [0.8, 10.75, 6.73], [11.07, 8.26, 13.42], [12.74, 12.42, 1.26], [3.06, 0.04, 5.34], [6.76, 4.32, 12.13], [1.94, 3.15, 13.48], [7.33, 13.64, 8.37], [7.89, 7.73, 6.69], [13.53, 7.87, 9.1], [3.6, 0.8, 1.54], [5.33, 5.22, 5.32], [4.36, 4.82, 11.76], [9.35, 1.79, 5.52], [1.25, 10.12, 11.22], [8.72, 6.72, 10.37], [10.86, 0.88, 13.56], [13.82, 10.24, 1.96], [9.78, 10.93, 5.55], [12.77, 2.09, 0.65], [13.17, 6.85, 3.26], [4.67, 8.87, 4.62]], "Se": [[12.62, 2.77, 2.97], [2.64, 11.56, 13.43], [11.53, 13.38, 3.04], [0.72, 13.83, 4.83], [6.04, 10.29, 0.12], [12.52, 9.3, 3.63], [11.23, 0.18, 6.09], [7.92, 4.49, 10.08], [0.4, 8.79, 0.2], [2.73, 3.27, 10.92], [12.68, 9.74, 10.76], [9.03, 3.17, 2.17], [6.21, 10.5, 3.51], [13.84, 12.73, 8.31], [9.3, 8.45, 4.8], [1.8, 7.02, 3.23], [7.75, 13.53, 2.26], [3.46, 1.74, 6.94], [0.51, 0.27, 0.9], [13.51, 3.89, 13.3], [3.21, 13.8, 10.37], [7.22, 6.24, 13.55], [5.82, 3.04, 4.56], [13.84, 2.87, 6.87], [13.51, 6.49, 5.84], [7.2, 5.51, 6.79], [3.41, 5.84, 6.53], [10.35, 2.05, 11.57], [9.16, 9.52, 12.2], [5.28, 2.64, 0.84], [4.5, 13.6, 3.51], [8.74, 1.85, 8.1], [2.05, 10.76, 2.88], [12.39, 9.67, 7.0], [6.85, 13.47, 5.95], [11.46, 12.52, 13.2], [10.36, 4.14, 5.2], [6.25, 11.28, 10.39], [9.52, 7.9, 8.42], [4.21, 6.66, 10.29], [10.27, 6.86, 1.4], [0.48, 6.48, 11.22], [6.35, 1.11, 11.13], [2.54, 2.78, 2.79], [9.63, 10.39, 1.51], [13.93, 0.6, 11.47], [3.46, 12.1, 6.77], [10.77, 6.41, 11.63], [11.62, 5.04, 8.76]], "Te": [[5.82, 9.34, 7.07], [9.73, 12.09, 9.34], [2.03, 9.24, 8.69], [3.17, 5.59, 0.02], [5.61, 6.79, 3.26]]}}, "density": {"method": "The volume that VASP's r²SCAN+rVV10 gave after the learned potential's quench.", "known_error": "It was about 4% under the measured density in 32 chalcogenide glasses and films.", "g_per_cm3": 4.81}, "thermal_conductivity": {"method": "Calculated by the harmonic theory of Allen and Feldman, in r²SCAN+rVV10 without spin, by our plane-wave PAW DFT code. That relaxed the cell's atoms again at its volume, to 0.003 eV/Å, and found its force constants by perturbation theory, at 300 eV and Γ. They were interpolated to 4×4×4 wavevectors, with the long-ranged forces of the Born charges. A mode's diffusivity sums its couplings to the others by the heat flux, and we gave that sum's delta function a Gaussian's standard deviation of 0.4 meV, which is four spacings of the lower half of the modes. The modes have Bose–Einstein statistics, and the structure is frozen at every temperature. Anharmonicity, the long free paths of sound waves, any electrons' heat and a film's interfaces are left out.", "known_error": "It usually reads low, and it failed its check on changes. For about 35 chalcogenide glasses and films at room temperature, it gave a median of about 0.75 of the measured value, and 0.6 to 1.15 for eight in ten. Most bulk selenides read about 0.7, as did Ge₂Sb₂Te₅, the best-measured film, while one laboratory's films and two Te-rich glasses mostly read high. It followed the changes among bulk Ge–Ga–Se glasses, but among like tellurides it did worse than assuming none. Other temperatures are unchecked, and many such glasses soften or crystallise below 600 K.", "at_300_k_w_per_m_k": 0.184, "along_x_y_and_z_at_300_k_w_per_m_k": [0.193, 0.185, 0.173], "by_temperature_w_per_m_k": {"100 K": 0.163, "150 K": 0.175, "200 K": 0.18, "250 K": 0.182, "300 K": 0.184, "400 K": 0.185, "500 K": 0.186, "600 K": 0.186}}, "dielectric_response": {"method": "Perturbation theory in r²SCAN+rVV10 by our DFT code, on one shifted k-point, with the ions' part from the harmonic modes at Γ. One soft mode can dominate that part in a cell.", "known_error": "These weren't checked against measurements, and defect levels in a quenched cell's gap can inflate them. In 99 chalcogenide cells the electronic constant was a median 6% above that of a method in VASP, and the static one 9%. In this cell, the program warned that the k-points may be too few for this response.", "electronic_dielectric_constant": 10.9, "static_dielectric_constant": 19.0, "mean_born_charges_e": {"Ge": 2.17, "Se": -1.92, "Te": -1.09}}, "run_times": ["r²SCAN+rVV10 relaxation, perturbation theory with a field and Allen–Feldman sums in our DFT code (100 atoms): 1,053 s on 16 vCPUs (AMD EPYC)."]}